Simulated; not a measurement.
{"material": "amorphous AlHoO₃ on monolayer MoSe₂", "family": "amorphous insulators on monolayer channels", "design": {"channel": "MoSe2", "host": "Al", "guest": "Ho", "share": 0.5, "nitrogen": 0}, "what": "one periodic stack of amorphous AlHoO₃ and monolayer MoSe₂, with two interfaces", "formula": "Al26Ho26Mo12H8O82Se24", "method": "A stack is periodic, with one perfect trigonal prismatic sheet of 12 formula units between the two faces of a film of the insulator. The film was melted and quenched alone by the learned potential PET-MAD, with every mass set to 25 u, and four hydrogens on each face, which extra anions balance (two H₂O in an oxide). Restraints kept it within 21 Å, the anions apart, and each hydrogen on an anion near its face. That potential, with D3's dispersion, laid the sheet on the film and set the stack's height. Then r²SCAN+rVV10 relaxed its atoms for up to about eight steps at Γ, and r²SCAN at one other k-point lined up the sheet and the film's middle by the potentials at their atoms. The insulator's edges are medians over 6 cells of the glass alone, which PET-MAD quenched and r²SCAN relaxed. They are from PBE0 with 1/ε∞ of exact exchange, in one snapshot of PET-MAD's zero-point and 300 K vibrations. The sheet is cut from the 2H crystal, as r²SCAN+rVV10 relaxes that. Its edges are the free sheet's in HSE06, each moved as spin–orbit coupling moves r²SCAN's. The code is our DFT code, but for the crystal, the spin–orbit shifts and the glass's ε∞, which are VASP's.", "check_against_measurements": {"summary": "This method failed its check, against 20 barriers for holes by photoemission on MoS₂ and WS₂ of one or more layers. A change of insulator was 1.31 eV off (root mean square), where 0.5 was allowed and predicting no change gives 1.28. The values were 1.0 eV off, and the worst, one each of TiO₂ and ZnO, 2.5 eV. Three changes of channel on silica were 0.95 eV off, against 0.57. Six conduction edges by internal photoemission were from 0.4 eV too low to 1.4 eV too high. These figures are from before hydrogen was tethered to the anions in the melt. The channel's gap, which the barrier for electrons subtracts, is unchecked, as are the density, the permittivity and the bonds.", "properties": {}}, "known_limit": "Where our DFT code holds a lanthanide's 4f shell in the core, it uses pslibrary's PAW files with an added f projector. That projector was set by agreement with VASP, so a repeat in VASP isn't wholly independent.", "caveats": ["The barriers rest on the dipoles of the film's faces, which the potential and the assumed amount of hydrogen set, and the standard errors leave that out. The potential feels no long-range field, and nothing keeps a film unpolarised. So a stack's barriers are for the film's middle, between faces whose own can differ by 2 eV. An insulator that is grown on a sheet may meet it quite differently, and its screening of the sheet's gap isn't included.", "A stack has a gap if r²SCAN gives it over 0.3 eV at its one k-point. The others are averaged in, and the mean is unsound if they are the majority.", "The learned potential treated Ho as Y. DFT has Ho with its 4f shell in the core, so the edges leave out any 4f levels.", "By our own rule, a cell is partly crystallised if its cations' strongest Bragg peak is over half a perfect crystal's. Glassy ones have 0.15 to 0.4 of it, and some lie between.", "The hybrid's gaps of these glasses can miss those of real films by about 2 eV either way. Silica's is 9.9 eV against a measured 8.9 (Afanas'ev and Stesmans, 2000).", "The quick quench leaves defects in some films, such as molecules of water, or silicon with under four anions."], "this_stack": {"electron_barrier_ev": 2.475, "hole_barrier_ev": 2.097, "r2scan_gap_at_one_k_point_ev": 1.991}, "mean_of_all_stacks": {"electron_barrier_ev": 2.494, "hole_barrier_ev": 2.077, "percent_with_a_gap": 100.0}, "partly_crystallised": false, "strongest_bragg_peak_of_the_cations": 0.268, "closest_pair_across_without_hydrogen": {"atoms": "Se–O", "angstrom": 2.99}, "hydrogens_on_no_anion": 0, "oxygens_with_two_or_more_hydrogens": 0, "quench_ps": 14.4, "structure_from_learned_potential": {"lattice_angstrom": [[11.46, 0.0, 0.0], [-5.73, 9.924, 0.0], [0.0, 0.0, 25.375]], "sites_fractional": [["Mo", 0.1775, 0.6601, 0.0593], ["Se", 0.8447, 0.3268, 0.9957], ["Se", 0.8453, 0.3265, 0.1264], ["Mo", 0.3449, 0.9942, 0.0604], ["Se", 0.0101, 0.6594, 0.9949], ["Se", 0.0126, 0.6618, 0.1254], ["Mo", 0.1781, 0.1604, 0.0608], ["Se", 0.8451, 0.8287, 0.9971], ["Se", 0.846, 0.8284, 0.1266], ["Mo", 0.3468, 0.493, 0.0609], ["Se", 0.0115, 0.1599, 0.9954], ["Se", 0.0115, 0.1608, 0.1261], ["Mo", 0.5115, 0.8276, 0.0608], ["Se", 0.1797, 0.4921, 0.9953], ["Se", 0.179, 0.4932, 0.1237], ["Mo", 0.5106, 0.3253, 0.0624], ["Se", 0.1779, 0.9941, 0.9953], ["Se", 0.1786, 0.9937, 0.1258], ["Mo", 0.6786, 0.6611, 0.0623], ["Se", 0.346, 0.3268, 0.9957], ["Se", 0.3439, 0.3263, 0.1269], ["Mo", 0.8445, 0.9952, 0.0613], ["Se", 0.5127, 0.6607, 0.9963], ["Se", 0.5112, 0.6615, 0.1269], ["Mo", 0.678, 0.1603, 0.0612], ["Se", 0.3456, 0.8272, 0.9945], ["Se", 0.3427, 0.8262, 0.1248], ["Mo", 0.8459, 0.4932, 0.0616], ["Se", 0.5123, 0.1618, 0.9959], ["Se", 0.5109, 0.1586, 0.1269], ["Mo", 0.0121, 0.8273, 0.0607], ["Se", 0.6776, 0.4923, 0.9988], ["Se", 0.679, 0.4937, 0.1271], ["Mo", 0.0106, 0.3254, 0.0603], ["Se", 0.678, 0.9942, 0.9952], ["Se", 0.6763, 0.9931, 0.1266], ["O", 0.2295, 0.6559, 0.5847], ["O", 0.7319, 0.1481, 0.5721], ["O", 0.6985, 0.6469, 0.8975], ["Al", 0.7175, 0.7702, 0.6456], ["Ho", 0.4892, 0.8961, 0.8244], ["O", 0.0224, 0.4718, 0.3794], ["Ho", 0.8649, 0.6048, 0.6241], ["O", 0.0226, 0.1588, 0.8465], ["O", 0.1378, 0.1407, 0.6643], ["Al", 0.7162, 0.7879, 0.7671], ["O", 0.3849, 0.4568, 0.5043], ["Al", 0.3008, 0.1688, 0.6438], ["O", 0.1396, 0.8673, 0.7756], ["O", 0.6279, 0.695, 0.3557], ["Al", 0.2713, 0.674, 0.2577], ["O", 0.302, 0.7096, 0.8074], ["O", 0.8497, 0.9385, 0.3927], ["Ho", 0.2174, 0.847, 0.5981], ["O", 0.9681, 0.8733, 0.8554], ["O", 0.9631, 0.6513, 0.8519], ["O", 0.8856, 0.9173, 0.7605], ["O", 0.312, 0.2875, 0.2979], ["Al", 0.8107, 0.1833, 0.3149], ["O", 0.4706, 0.2483, 0.4753], ["O", 0.4594, 0.884, 0.3455], ["Ho", 0.1688, 0.3734, 0.514], ["Al", 0.4826, 0.0374, 0.6923], ["Al", 0.6885, 0.0007, 0.5283], ["Al", 0.4965, 0.8159, 0.6194], ["O", 0.4557, 0.1489, 0.3774], ["O", 0.737, 0.4248, 0.5575], ["Ho", 0.0491, 0.9349, 0.7076], ["O", 0.0958, 0.9039, 0.3605], ["Ho", 0.6112, 0.178, 0.4384], ["O", 0.6115, 0.0033, 0.468], ["O", 0.7398, 0.6511, 0.7979], ["Ho", 0.8489, 0.3644, 0.7151], ["O", 0.083, 0.9346, 0.4755], ["O", 0.5994, 0.4613, 0.2635], ["Ho", 0.2391, 0.6324, 0.3917], ["O", 0.1858, 0.5793, 0.6919], ["O", 0.2467, 0.8301, 0.4213], ["O", 0.1983, 0.5975, 0.4822], ["Ho", 0.992, 0.0308, 0.5866], ["O", 0.2163, 0.0403, 0.5952], ["O", 0.6672, 0.5717, 0.4826], ["O", 0.1458, 0.0996, 0.7775], ["Ho", 0.9829, 0.0531, 0.4543], ["Al", 0.8359, 0.7004, 0.8561], ["O", 0.8365, 0.9915, 0.5236], ["Al", 0.6949, 0.506, 0.7558], ["O", 0.1584, 0.3857, 0.604], ["Al", 0.6695, 0.2842, 0.8403], ["Ho", 0.2196, 0.7521, 0.7341], ["O", 0.9239, 0.1427, 0.6339], ["O", 0.4215, 0.3278, 0.6213], ["Al", 0.2606, 0.5623, 0.846], ["Al", 0.0953, 0.8382, 0.4243], ["Ho", 0.6402, 0.8973, 0.3823], ["Al", 0.5196, 0.9489, 0.2799], ["O", 0.9852, 0.2517, 0.3114], ["Al", 0.0909, 0.2721, 0.662], ["O", 0.6336, 0.8467, 0.805], ["O", 0.0285, 0.5084, 0.7722], ["O", 0.4205, 0.952, 0.753], ["Ho", 0.5065, 0.5678, 0.4337], ["O", 0.9367, 0.6914, 0.4195], ["O", 0.4211, 0.8116, 0.2394], ["Al", 0.2468, 0.5483, 0.6333], ["O", 0.3295, 0.9452, 0.5269], ["Ho", 0.4993, 0.4815, 0.8448], ["O", 0.2545, 0.9356, 0.8666], ["O", 0.3138, 0.492, 0.3728], ["Ho", 0.862, 0.7652, 0.3546], ["O", 0.1962, 0.6993, 0.3147], ["O", 0.8012, 0.3575, 0.4505], ["O", 0.0297, 0.2703, 0.438], ["Al", 0.4034, 0.2541, 0.4106], ["O", 0.3724, 0.1105, 0.6938], ["O", 0.6264, 0.3878, 0.8776], ["Ho", 0.3886, 0.8142, 0.4906], ["O", 0.2303, 0.1901, 0.4188], ["O", 0.8828, 0.4133, 0.6338], ["Ho", 0.1545, 0.2868, 0.3585], ["O", 0.466, 0.7343, 0.4311], ["O", 0.9778, 0.4101, 0.5336], ["Ho", 0.3443, 0.0999, 0.7932], ["O", 0.6924, 0.0186, 0.2942], ["O", 0.8447, 0.3413, 0.8577], ["O", 0.8938, 0.8442, 0.6391], ["Ho", 0.2691, 0.0934, 0.5088], ["O", 0.7738, 0.1722, 0.3849], ["Al", 0.9904, 0.5089, 0.8395], ["O", 0.2129, 0.4196, 0.8004], ["O", 0.3153, 0.5425, 0.2595], ["Al", 0.0976, 0.5817, 0.5376], ["Ho", 0.5473, 0.4455, 0.5488], ["O", 0.4045, 0.5808, 0.8747], ["Al", 0.9861, 0.0125, 0.8144], ["O", 0.2543, 0.4057, 0.6958], ["Al", 0.1824, 0.2537, 0.8172], ["O", 0.0922, 0.7841, 0.6698], ["O", 0.5388, 0.8591, 0.5536], ["O", 0.5218, 0.4476, 0.7566], ["Al", 0.0927, 0.8256, 0.8407], ["O", 0.1229, 0.1679, 0.5265], ["O", 0.0032, 0.3009, 0.715], ["O", 0.4108, 0.896, 0.6477], ["O", 0.6627, 0.1336, 0.6832], ["O", 0.8538, 0.6208, 0.2992], ["Al", 0.8278, 0.3367, 0.5718], ["O", 0.6497, 0.7066, 0.7077], ["Ho", 0.8408, 0.5506, 0.4824], ["Al", 0.7519, 0.0874, 0.6375], ["O", 0.4562, 0.0634, 0.2752], ["Ho", 0.4694, 0.4966, 0.6796], ["O", 0.3376, 0.2695, 0.838], ["O", 0.7112, 0.37, 0.7804], ["O", 0.5413, 0.1193, 0.8364], ["O", 0.427, 0.646, 0.6368], ["O", 0.012, 0.6718, 0.5502], ["O", 0.1157, 0.5265, 0.8803], ["Ho", 0.474, 0.5214, 0.3094], ["O", 0.1034, 0.5769, 0.2298], ["Al", 0.9152, 0.3227, 0.4145], ["O", 0.7674, 0.3097, 0.2968], ["Al", 0.1455, 0.4466, 0.7399], ["O", 0.6733, 0.9036, 0.6391], ["Ho", 0.9607, 0.5181, 0.3023], ["O", 0.66, 0.6124, 0.612], ["O", 0.7978, 0.5382, 0.7023], ["Ho", 0.56, 0.2695, 0.3017], ["Ho", 0.2979, 0.9358, 0.3398], ["O", 0.5029, 0.4054, 0.3769], ["H", 0.2385, 0.4548, 0.2511], ["H", 0.6977, 0.5261, 0.2696], ["H", 0.2744, 0.2506, 0.2638], ["H", 0.0876, 0.5282, 0.1973], ["H", 0.8801, 0.2896, 0.8748], ["H", 0.2702, 0.9664, 0.9027], ["H", 0.65, 0.4081, 0.9144], ["H", 0.6933, 0.6987, 0.9262]]}, "structure_after_r2scan": {"lattice_angstrom": [[11.46, 0.0, 0.0], [-5.73, 9.924, 0.0], [0.0, 0.0, 25.375]], "sites_fractional": [["Mo", 0.2681, 0.735, 0.0591], ["Se", 0.9338, 0.4009, 0.9942], ["Se", 0.933, 0.3989, 0.1243], ["Mo", 0.4338, 0.0676, 0.0586], ["Se", 0.1003, 0.7334, 0.9937], ["Se", 0.1024, 0.7364, 0.1251], ["Mo", 0.2672, 0.2349, 0.0587], ["Se", 0.9323, 0.9, 0.994], ["Se", 0.9346, 0.9017, 0.1251], ["Mo", 0.4334, 0.5676, 0.0597], ["Se", 0.1003, 0.2346, 0.9931], ["Se", 0.1013, 0.2345, 0.1246], ["Mo", 0.6004, 0.9026, 0.0597], ["Se", 0.2677, 0.5675, 0.9936], ["Se", 0.2676, 0.5685, 0.1248], ["Mo", 0.6004, 0.4006, 0.0601], ["Se", 0.2664, 0.0673, 0.9934], ["Se", 0.2672, 0.068, 0.1242], ["Mo", 0.7673, 0.7343, 0.0603], ["Se", 0.4349, 0.4026, 0.9937], ["Se", 0.4329, 0.4003, 0.1251], ["Mo", 0.934, 0.0679, 0.0592], ["Se", 0.6002, 0.7359, 0.9957], ["Se", 0.5998, 0.735, 0.1256], ["Mo", 0.7662, 0.2333, 0.0595], ["Se", 0.4344, 0.901, 0.9931], ["Se", 0.4338, 0.9028, 0.1247], ["Mo", 0.9354, 0.5679, 0.0602], ["Se", 0.6011, 0.2349, 0.9939], ["Se", 0.599, 0.2328, 0.1252], ["Mo", 0.0999, 0.9006, 0.0591], ["Se", 0.7696, 0.5674, 0.9958], ["Se", 0.7676, 0.5672, 0.1259], ["Mo", 0.1012, 0.401, 0.059], ["Se", 0.7673, 0.0681, 0.9937], ["Se", 0.7675, 0.0677, 0.1253], ["O", 0.2073, 0.6377, 0.5848], ["O", 0.7085, 0.1288, 0.5712], ["O", 0.671, 0.6245, 0.8955], ["Al", 0.6949, 0.7493, 0.6442], ["Ho", 0.4693, 0.8804, 0.8208], ["O", 0.0042, 0.4527, 0.3813], ["Ho", 0.8377, 0.5819, 0.6223], ["O", 0.0002, 0.1397, 0.8447], ["O", 0.113, 0.121, 0.6639], ["Al", 0.6936, 0.7672, 0.7649], ["O", 0.3616, 0.4363, 0.5045], ["Al", 0.2759, 0.1484, 0.6435], ["O", 0.1159, 0.8485, 0.7749], ["O", 0.6042, 0.6752, 0.3582], ["Al", 0.2482, 0.6577, 0.2604], ["O", 0.2839, 0.6936, 0.807], ["O", 0.8227, 0.9157, 0.3962], ["Ho", 0.1922, 0.8256, 0.5979], ["O", 0.9405, 0.8521, 0.8533], ["O", 0.9398, 0.6319, 0.8522], ["O", 0.8629, 0.8968, 0.7581], ["O", 0.2841, 0.2722, 0.3026], ["Al", 0.7892, 0.1628, 0.3183], ["O", 0.4495, 0.2321, 0.4794], ["O", 0.4316, 0.8586, 0.3465], ["Ho", 0.1462, 0.3521, 0.5147], ["Al", 0.4584, 0.0183, 0.6907], ["Al", 0.6649, 0.9795, 0.5282], ["Al", 0.4732, 0.7966, 0.619], ["O", 0.4353, 0.1303, 0.382], ["O", 0.715, 0.4067, 0.5575], ["Ho", 0.0275, 0.9154, 0.7061], ["O", 0.0727, 0.8834, 0.3618], ["Ho", 0.5899, 0.1598, 0.4424], ["O", 0.5876, 0.982, 0.4681], ["O", 0.717, 0.6301, 0.7955], ["Ho", 0.8312, 0.3498, 0.7143], ["O", 0.0604, 0.9176, 0.4763], ["O", 0.5728, 0.4351, 0.2668], ["Ho", 0.2207, 0.6168, 0.3929], ["O", 0.1642, 0.5619, 0.6917], ["O", 0.2254, 0.8127, 0.4226], ["O", 0.178, 0.5812, 0.4823], ["Ho", 0.9685, 0.0116, 0.5873], ["O", 0.1892, 0.018, 0.5956], ["O", 0.6441, 0.5527, 0.4835], ["O", 0.1227, 0.0794, 0.7762], ["Ho", 0.9586, 0.0333, 0.4563], ["Al", 0.8097, 0.678, 0.8545], ["O", 0.8144, 0.9727, 0.5245], ["Al", 0.6729, 0.4847, 0.7536], ["O", 0.1354, 0.3675, 0.6034], ["Al", 0.6479, 0.2657, 0.8379], ["Ho", 0.1952, 0.7335, 0.7338], ["O", 0.901, 0.1251, 0.6332], ["O", 0.3972, 0.3065, 0.6203], ["Al", 0.2434, 0.5462, 0.8457], ["Al", 0.0731, 0.8197, 0.4258], ["Ho", 0.6149, 0.8756, 0.384], ["Al", 0.495, 0.931, 0.2822], ["O", 0.9625, 0.2258, 0.316], ["Al", 0.0684, 0.2539, 0.6615], ["O", 0.612, 0.8273, 0.8031], ["O", 0.0082, 0.4919, 0.7723], ["O", 0.3961, 0.9313, 0.7513], ["Ho", 0.4835, 0.5506, 0.4353], ["O", 0.9143, 0.6733, 0.4213], ["O", 0.3919, 0.7989, 0.2399], ["Al", 0.2254, 0.5296, 0.6332], ["O", 0.3058, 0.9274, 0.5274], ["Ho", 0.4765, 0.4598, 0.841], ["O", 0.2287, 0.9235, 0.8645], ["O", 0.2938, 0.4743, 0.3765], ["Ho", 0.8399, 0.7465, 0.3575], ["O", 0.1706, 0.6818, 0.317], ["O", 0.778, 0.3416, 0.4514], ["O", 0.0062, 0.2495, 0.4405], ["Al", 0.3831, 0.2372, 0.4144], ["O", 0.3465, 0.0894, 0.6939], ["O", 0.6127, 0.3794, 0.8729], ["Ho", 0.3642, 0.7955, 0.4914], ["O", 0.2097, 0.1728, 0.4221], ["O", 0.8593, 0.3939, 0.6332], ["Ho", 0.1334, 0.2708, 0.3632], ["O", 0.4433, 0.7163, 0.4325], ["O", 0.9558, 0.3905, 0.533], ["Ho", 0.3185, 0.0771, 0.7915], ["O", 0.6671, 0.9988, 0.2977], ["O", 0.8225, 0.3242, 0.8579], ["O", 0.8714, 0.8233, 0.6382], ["Ho", 0.2444, 0.0744, 0.5103], ["O", 0.75, 0.1544, 0.3881], ["Al", 0.9709, 0.4915, 0.8398], ["O", 0.194, 0.4019, 0.7998], ["O", 0.2986, 0.5311, 0.2647], ["Al", 0.0757, 0.5621, 0.5375], ["Ho", 0.5223, 0.4206, 0.5473], ["O", 0.3866, 0.5606, 0.8738], ["Al", 0.9617, 0.9928, 0.8123], ["O", 0.2337, 0.3889, 0.6945], ["Al", 0.1607, 0.2337, 0.8158], ["O", 0.0736, 0.7677, 0.6705], ["O", 0.5149, 0.8384, 0.5532], ["O", 0.4998, 0.4273, 0.7536], ["Al", 0.0672, 0.8073, 0.8399], ["O", 0.0993, 0.1485, 0.5279], ["O", 0.9824, 0.2839, 0.7148], ["O", 0.3867, 0.8769, 0.6463], ["O", 0.6387, 0.1139, 0.6822], ["O", 0.8278, 0.5966, 0.3044], ["Al", 0.8057, 0.3176, 0.5713], ["O", 0.6251, 0.6857, 0.706], ["Ho", 0.8176, 0.5334, 0.4836], ["Al", 0.7288, 0.0683, 0.6369], ["O", 0.4375, 0.0506, 0.2802], ["Ho", 0.4479, 0.4766, 0.6771], ["O", 0.3165, 0.2492, 0.836], ["O", 0.6887, 0.3471, 0.7771], ["O", 0.5166, 0.1012, 0.8348], ["O", 0.4054, 0.6271, 0.6363], ["O", 0.9891, 0.6518, 0.5506], ["O", 0.0983, 0.5101, 0.8799], ["Ho", 0.4523, 0.5005, 0.313], ["O", 0.0814, 0.5532, 0.2325], ["Al", 0.8934, 0.305, 0.4168], ["O", 0.7507, 0.2927, 0.3002], ["Al", 0.126, 0.4293, 0.7395], ["O", 0.6513, 0.8842, 0.638], ["Ho", 0.9402, 0.5009, 0.3057], ["O", 0.6372, 0.5894, 0.6114], ["O", 0.7811, 0.5219, 0.7016], ["Ho", 0.5464, 0.2538, 0.308], ["Ho", 0.2773, 0.9192, 0.3429], ["O", 0.4824, 0.3873, 0.3799], ["H", 0.2223, 0.4427, 0.2583], ["H", 0.6706, 0.5005, 0.2728], ["H", 0.2479, 0.2307, 0.269], ["H", 0.0631, 0.498, 0.2017], ["H", 0.8569, 0.2708, 0.8741], ["H", 0.2491, 0.9583, 0.9], ["H", 0.6447, 0.4059, 0.9085], ["H", 0.6481, 0.6854, 0.9129]]}, "definitions": "The barrier for holes is the channel's valence edge less the insulator's, and that for electrons is the insulator's conduction edge less the channel's. By our own rule, the glass's valence edge passes over one filled level for every 20 anions, which in oxides usually puts it 0.2 to 0.7 eV under the highest, and with nitrogen can put it further. Its conduction edge passes over up to as many empty levels that are spread over fewer than ten atoms.", "run_times": ["r²SCAN and HSE06 on the channel in our DFT code, 2 runs (3 to 12 atoms): 10 to 58 s each on 16 vCPUs (AMD EPYC).", "melt, quench and vibrations of the glass with PET-MAD, 6 runs (110 atoms): 1,949 to 2,790 s each on 4 vCPUs (AMD EPYC).", "r²SCAN relaxation of the glass in our DFT code, 6 runs (110 atoms): 90 to 721 s each on 16 vCPUs (AMD EPYC, Intel Xeon).", "levels of the glass in our DFT code, once with HSE06 and twice with dielectric-dependent PBE0, 6 runs (110 atoms): 188 to 344 s each on 16 vCPUs (AMD EPYC).", "melt and quench of the film with PET-MAD, 16 runs (142 atoms): 1,710 to 2,737 s each on 4 vCPUs (AMD EPYC).", "relaxation of the sheet on the film with PET-MAD and D3, 16 runs (178 atoms): 414 to 959 s each on 4 vCPUs (AMD EPYC).", "r²SCAN+rVV10 relaxation of the stack in our DFT code, 16 runs (178 atoms): 90 to 227 s each on 16 vCPUs (AMD EPYC, Intel Xeon)."]}